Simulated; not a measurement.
{"series": "A molecule breaks one of a surface atom's bonds (the proton's relay: none; the surface: Si(100)-(2×1), with one H on each dimer atom; the site: 1; the bond: to *Si (a back bond); the atom's end groups: Br₂; the atom's bonds to the solid: 2; the earlier steps: 1 × HBr)", "what_changes": "the etchant", "about": "These values are gathered from the members' own records, and the series may have further members that aren't given here. A pair of members is compared in the methods that have both. The methods disagree on it if two put it in opposite orders, each by more than any stated margin, and it's otherwise too close to tell if one is within that margin. Signs are counted likewise. A percentage is null where the mean size is within the margin. Agreement between methods doesn't show that they're right.", "quantities": [{"quantity": "the adsorption energy, in eV", "methods_and_checks": [{"for": ["Br₂"], "about": "Plane-wave PAW DFT on slabs in VASP 6.6.1, with no zero-point terms. A learned potential proposed the structures, r²SCAN+rVV10 converged them, and any other method is a single point on those. Where 17 saddles from the same search were set against experiments, mostly for small molecules on silicon and metals, r²SCAN+rVV10's energy from the gas was off by 0.38 eV on average (70% of their mean size), and too low in 16. Against seven measured activation energies of eliminations from silanes, halodisilanes and germanes in the gas, r²SCAN+rVV10 with zero-point terms was off by 0.18 eV on average (8%), and missed our mark on the changes between like reactions (0.28 eV off, or about 100% of their mean size). On those molecules ωB97M-V (7%) and CCSD(T) (5%) met our marks. The highest step of one atom's removal didn't predict the measured activation energies of eight whole etches of Si and SiO₂, and missed our mark. Three of those, all by halogens or their atoms, had a stage for which no path to a stable product was found, and the other five were off by 0.8 eV on average (about 80%). These checks, and any counts of repeated searches, are from calculations in our DFT code, another code. The quickest 26 of 28 steps that were searched afresh in both codes had the same sort of outcome, though in one a search found only a part of the path. Their r²SCAN+rVV10 barriers and other energies differed by a mean 0.018 eV (under 2%), and by at most 0.05 eV but for two reaction energies (0.13 and 0.28 eV), whose searches probably found different products. The other 2 weren't compared. RPBE has no dispersion term, so can put a state that dispersion binds, as it does a large adsorbed molecule, far too high. The methods' agreement is therefore also counted without it."}, {"for": ["HBr"], "about": "Plane-wave PAW DFT on slabs in VASP 6.6.1, with no zero-point terms. A learned potential proposed the structures, r²SCAN+rVV10 converged them, and any other method is a single point on those. Where 17 saddles from the same search were set against experiments, mostly for small molecules on silicon and metals, r²SCAN+rVV10's energy from the gas was off by 0.38 eV on average (70% of their mean size), and too low in 16. Against seven measured activation energies of eliminations from silanes, halodisilanes and germanes in the gas, r²SCAN+rVV10 with zero-point terms was off by 0.18 eV on average (8%), and missed our mark on the changes between like reactions (0.28 eV off, or about 100% of their mean size). On those molecules ωB97M-V (7%) and CCSD(T) (5%) met our marks. The highest step of one atom's removal didn't predict the measured activation energies of eight whole etches of Si and SiO₂, and missed our mark. Three of those, all by halogens or their atoms, had a stage for which no path to a stable product was found, and the other five were off by 0.8 eV on average (about 80%). These checks, and any counts of repeated searches, are from calculations in our DFT code, another code. The quickest 26 of 28 steps that were searched afresh in both codes had the same sort of outcome, though in one a search found only a part of the path. Their r²SCAN+rVV10 barriers and other energies differed by a mean 0.018 eV (under 2%), and by at most 0.05 eV but for two reaction energies (0.13 and 0.28 eV), whose searches probably found different products. The other 2 weren't compared. RPBE has no dispersion term, so can put a state that dispersion binds, as it does a large adsorbed molecule, far too high. The methods' agreement is therefore also counted without it. A value “on a cluster” is a hybrid's on the slab, corrected to the named method on a cluster that is cut from it, and so isn't independent of that hybrid's."}], "members": [{"member": "Br₂", "note": "Its own record lists a doubt. A search for the etchant's first reaction there has a record of its own.", "r²SCAN+rVV10": -0.39, "HSE06-D3(BJ)": -0.46, "rev-vdW-DF2": -0.45, "RPBE": 0.12}, {"member": "HBr", "note": "Its own record lists a doubt.", "r²SCAN+rVV10": -0.17, "HSE06-D3(BJ)": -0.24, "rev-vdW-DF2": -0.2, "RPBE": 0.02, "ωB97M-V on a cluster": -0.19}], "agreement": {"margin": 0.03, "all methods but RPBE and ωB97M-V on a cluster": {"on_each_member's_sign": {"agree": 2, "disagree": 0}, "on_each_pair's_order": {"agree": 1, "disagree": 0}}, "all methods": {"on_each_member's_sign": {"agree": 0, "disagree": 1, "too_close_to_tell": 1}, "on_each_pair's_order": {"agree": 0, "disagree": 1}}, "HSE06-D3(BJ) against r²SCAN+rVV10": {"on_each_member's_sign": {"agree": 2, "disagree": 0}, "on_each_pair's_order": {"agree": 1, "disagree": 0}, "mean_difference": -0.07, "mean_absolute_difference_as_percent_of_the_mean_size": 25.0, "mean_absolute_difference_in_changes_between_members_as_percent_of_their_mean_size": 0.0}, "rev-vdW-DF2 against r²SCAN+rVV10": {"on_each_member's_sign": {"agree": 2, "disagree": 0}, "on_each_pair's_order": {"agree": 1, "disagree": 0}, "mean_difference": -0.045, "mean_absolute_difference_as_percent_of_the_mean_size": 16.1, "mean_absolute_difference_in_changes_between_members_as_percent_of_their_mean_size": 13.6}, "RPBE against r²SCAN+rVV10": {"on_each_member's_sign": {"agree": 0, "disagree": 1, "too_close_to_tell": 1}, "on_each_pair's_order": {"agree": 0, "disagree": 1}, "mean_difference": 0.35, "mean_absolute_difference_as_percent_of_the_mean_size": 125.0, "mean_absolute_difference_in_changes_between_members_as_percent_of_their_mean_size": 145.5}}}, {"quantity": "the reaction energy, in eV", "methods_and_checks": [{"for": ["Br₂"], "about": "Plane-wave PAW DFT on slabs in VASP 6.6.1, with no zero-point terms. A learned potential proposed the structures, r²SCAN+rVV10 converged them, and any other method is a single point on those. Where 17 saddles from the same search were set against experiments, mostly for small molecules on silicon and metals, r²SCAN+rVV10's energy from the gas was off by 0.38 eV on average (70% of their mean size), and too low in 16. Against seven measured activation energies of eliminations from silanes, halodisilanes and germanes in the gas, r²SCAN+rVV10 with zero-point terms was off by 0.18 eV on average (8%), and missed our mark on the changes between like reactions (0.28 eV off, or about 100% of their mean size). On those molecules ωB97M-V (7%) and CCSD(T) (5%) met our marks. The highest step of one atom's removal didn't predict the measured activation energies of eight whole etches of Si and SiO₂, and missed our mark. Three of those, all by halogens or their atoms, had a stage for which no path to a stable product was found, and the other five were off by 0.8 eV on average (about 80%). These checks, and any counts of repeated searches, are from calculations in our DFT code, another code. The quickest 26 of 28 steps that were searched afresh in both codes had the same sort of outcome, though in one a search found only a part of the path. Their r²SCAN+rVV10 barriers and other energies differed by a mean 0.018 eV (under 2%), and by at most 0.05 eV but for two reaction energies (0.13 and 0.28 eV), whose searches probably found different products. The other 2 weren't compared. RPBE has no dispersion term, so can put a state that dispersion binds, as it does a large adsorbed molecule, far too high. The methods' agreement is therefore also counted without it."}, {"for": ["HBr"], "about": "Plane-wave PAW DFT on slabs in VASP 6.6.1, with no zero-point terms. A learned potential proposed the structures, r²SCAN+rVV10 converged them, and any other method is a single point on those. Where 17 saddles from the same search were set against experiments, mostly for small molecules on silicon and metals, r²SCAN+rVV10's energy from the gas was off by 0.38 eV on average (70% of their mean size), and too low in 16. Against seven measured activation energies of eliminations from silanes, halodisilanes and germanes in the gas, r²SCAN+rVV10 with zero-point terms was off by 0.18 eV on average (8%), and missed our mark on the changes between like reactions (0.28 eV off, or about 100% of their mean size). On those molecules ωB97M-V (7%) and CCSD(T) (5%) met our marks. The highest step of one atom's removal didn't predict the measured activation energies of eight whole etches of Si and SiO₂, and missed our mark. Three of those, all by halogens or their atoms, had a stage for which no path to a stable product was found, and the other five were off by 0.8 eV on average (about 80%). These checks, and any counts of repeated searches, are from calculations in our DFT code, another code. The quickest 26 of 28 steps that were searched afresh in both codes had the same sort of outcome, though in one a search found only a part of the path. Their r²SCAN+rVV10 barriers and other energies differed by a mean 0.018 eV (under 2%), and by at most 0.05 eV but for two reaction energies (0.13 and 0.28 eV), whose searches probably found different products. The other 2 weren't compared. RPBE has no dispersion term, so can put a state that dispersion binds, as it does a large adsorbed molecule, far too high. The methods' agreement is therefore also counted without it. A value “on a cluster” is a hybrid's on the slab, corrected to the named method on a cluster that is cut from it, and so isn't independent of that hybrid's."}], "members": [{"member": "Br₂", "note": "Its own record lists a doubt. A search for the etchant's first reaction there has a record of its own. It's to the lowest product found. The first search's product gives -1.12 eV in r²SCAN+rVV10. In the lowest product one of the etchant's atoms bridges two others.", "r²SCAN+rVV10": -1.39, "HSE06-D3(BJ)": -1.47, "rev-vdW-DF2": -1.32, "RPBE": -0.35}, {"member": "HBr", "note": "Its own record lists a doubt.", "r²SCAN+rVV10": -0.58, "HSE06-D3(BJ)": -0.5, "rev-vdW-DF2": -0.54, "RPBE": -0.15, "ωB97M-V on a cluster": -0.61}], "agreement": {"margin": 0.03, "all methods but RPBE and ωB97M-V on a cluster": {"on_each_member's_sign": {"agree": 2, "disagree": 0}, "on_each_pair's_order": {"agree": 1, "disagree": 0}}, "all methods": {"on_each_member's_sign": {"agree": 2, "disagree": 0}, "on_each_pair's_order": {"agree": 1, "disagree": 0}}, "HSE06-D3(BJ) against r²SCAN+rVV10": {"on_each_member's_sign": {"agree": 2, "disagree": 0}, "on_each_pair's_order": {"agree": 1, "disagree": 0}, "mean_difference": 0.0, "mean_absolute_difference_as_percent_of_the_mean_size": 8.1, "mean_absolute_difference_in_changes_between_members_as_percent_of_their_mean_size": 19.8}, "rev-vdW-DF2 against r²SCAN+rVV10": {"on_each_member's_sign": {"agree": 2, "disagree": 0}, "on_each_pair's_order": {"agree": 1, "disagree": 0}, "mean_difference": 0.055, "mean_absolute_difference_as_percent_of_the_mean_size": 5.6, "mean_absolute_difference_in_changes_between_members_as_percent_of_their_mean_size": 3.7}, "RPBE against r²SCAN+rVV10": {"on_each_member's_sign": {"agree": 2, "disagree": 0}, "on_each_pair's_order": {"agree": 1, "disagree": 0}, "mean_difference": 0.735, "mean_absolute_difference_as_percent_of_the_mean_size": 74.6, "mean_absolute_difference_in_changes_between_members_as_percent_of_their_mean_size": 75.3}}}]}